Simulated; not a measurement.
{"formula": "YCoAl2", "space_group": "Cmcm", "property": "Bader charges", "method": {"name": "r²SCAN, with Bader's analysis of the density", "program": "our DFT code", "known_error": "In our tests on over 100 crystals, our DFT code's and VASP's mean charges of an element differed by 0.01 e in the median, and by about 0.3 e at most, in perchlorates, where our DFT code's match a calculation with all the electrons."}, "notes": ["A Bader charge is not an oxidation state: in a salt it's usually smaller, and in an alloy it also counts how the atoms share the space.", "Our own script averages the atoms' charges, and gives any maximum of the density on a bond between two like atoms of a non-metal or metalloid to those atoms.", "Electrons between the atoms, as in an electride, count as an atom's unless the density has a maximum there.", "The remaining notes are on the crystal's structure and ground state.", "r²SCAN puts the magnetic metals Cr, Fe and Co too low in energy beside many of their compounds, so one that has been made can seem unstable, most of all where that element is among its competing phases."], "values": {"mean_charges_e": {"Y": 1.59, "Co": -3.31, "Al": 0.86}, "mean_basin_volumes_Å3": {"Y": 16.0, "Co": 27.7, "Al": 13.4}}, "structure": {"cell": {"a": 4.004, "b": 10.134, "c": 6.959}, "sites": [["Y", "4c", 0, 0.0581, 0.25], ["Co", "4c", 0, 0.7843, 0.25], ["Al", "8f", 0, 0.3352, 0.0568]], "relaxed_in": "r²SCAN", "starting_structure": "a calculated one from the Materials Project"}, "ground_state": {"method": "r²SCAN", "program": "our DFT code", "energy_above_hull_meV_per_atom": 15, "magnetic_order": "none"}, "run_times": {"this_property": ["Our DFT code, r²SCAN single point with Bader charges (8 atoms, 600 k-points): 33 s on 4 vCPUs (AMD EPYC)."]}}